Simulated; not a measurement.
{"title": "As in place of P, by its depth in InP(110)", "sort": "surface segregation", "process": "epitaxy on InP from the vapour, or its doping, pretreatment or contamination", "equation": "As (deep) + P (shallow) → As (shallow) + P (deep)", "surface": "InP(110): unreconstructed, and the face of cleavage rather than the usual one of growth. It is clean.", "series": [{"series": "surface segregation, as the face changes (dopant: As; its sublattice: anion sites; crystal: InP; cover: none)", "what_changes": "the face", "here": "(110)"}, {"series": "surface segregation, as the dopant changes (its sublattice: anion sites; crystal: InP; face: (110); cover: none)", "what_changes": "the dopant", "here": "As"}, {"series": "surface segregation, as the crystal changes (dopant: As; its sublattice: anion sites; face: (110); cover: none)", "what_changes": "the crystal", "here": "InP"}], "method": {"slab": "The slab has 9 atomic layers, and was built at the bulk's r²SCAN+rVV10 lattice constants. Its lowest layer is held, as is the underside's ending of H. The top's reconstruction and cover were chosen, and weren't tested against others. The dopant was relaxed from the lattice's sites. No other form, such as an interstitial, was searched for. For this record DFT relaxed all but the 24 held atoms of the slab's 120 (In₅₄AsP₅₃H₁₂), in a periodic cell of 12.49 by 11.77 Å at 90° (1.47 nm²) that is 30 Å high.", "dft": "Plane-wave PAW DFT in our DFT code, with a cutoff of 510 eV (around which the plane waves fade out), a 2×2 mesh of k-points shifted from Γ by 0.5 and 0.5 of a step, Gaussian smearing of 0.02 eV and a dipole correction. Structures were converged on r²SCAN+rVV10's own forces, to 0.03 eV/Å unless a doubt says otherwise, by our optimiser, in which a learned potential only chooses the next point. Each energy is then a single point with a search for lower electronic states, magnetic ones included. The values in HSE06-D3(BJ), rev-vdW-DF2, RPBE and ωB97M-V are such single points on r²SCAN+rVV10's structures, and not those methods' own minima or saddles. RPBE has no dispersion term, so can put a state that dispersion binds, as it does a large adsorbed molecule, far too high.", "search": "Each slab was relaxed by DFT from the built lattice, with no search for rebuilt forms, so a lower form may exist."}, "known_errors": ["This sort of step missed our check against measurements. Against 6 measured segregation enthalpies on Si(001) and Ge(001), r²SCAN+rVV10 was off by 0.29 eV on average (53% of their mean size), and too low in 4. On the same structures the error was 0.30 eV (53%) in HSE06-D3(BJ), 0.26 eV (47%) in rev-vdW-DF2, 0.28 eV (51%) in RPBE. Of 9 differences over 0.3 eV between those cases, r²SCAN+rVV10 had the right sign in 8, and was off by 0.39 eV (72%) on average. The references are all one laboratory's, from growth that may not have reached equilibrium, and no compound was checked.", "On our structures, mostly of non-metals, VASP's single points repeated 133 of r²SCAN+rVV10's barriers to 0.008 eV on average (1% of their mean size), and 159 reaction energies to 0.012 eV (1%). A finer k-mesh moved such values by under 0.01 eV on average (under 1%), and by 0.17 eV at most.", "Segregation energies can depend more on the k-mesh than that average, where the dopant gives a carrier. A dopant can also give its carrier to the surface's own states, and its energy then needn't have levelled off by the deep reference's layer.", "Energies are electronic ones, extrapolated to no smearing, with no zero-point, thermal or entropy terms and no spin–orbit coupling. They hold for this slab and coverage, and the slab's size wasn't varied for this case."], "values": [{"quantity": "segregation energy to the top atomic layer", "definition": "The neutral slab's energy with the As atom there, less that with it in the sixth atomic layer, so it's negative where the shallower site is favoured. There is one As atom to 147 Å² of the face, so neither state is the dilute bulk's.", "eV": {"r²SCAN+rVV10": -0.23, "HSE06-D3(BJ)": -0.21, "rev-vdW-DF2": -0.26, "RPBE": -0.27, "ωB97M-V": -0.22}, "agreement": "The slab's 4 methods with dispersion agree on the sign, and span 0.05 eV, or 22% of r²SCAN+rVV10's value. RPBE, without dispersion, has the same sign as r²SCAN+rVV10."}, {"quantity": "segregation energy to the second atomic layer", "definition": "As for the value before, at this site.", "eV": {"r²SCAN+rVV10": -0.01, "HSE06-D3(BJ)": 0.0, "rev-vdW-DF2": -0.02, "RPBE": -0.02, "ωB97M-V": -0.01}, "agreement": "The slab's 4 methods with dispersion span 0.02 eV."}, {"quantity": "segregation energy to the third atomic layer", "definition": "As for the value before, at this site.", "eV": {"r²SCAN+rVV10": -0.04, "HSE06-D3(BJ)": -0.03, "rev-vdW-DF2": -0.04, "RPBE": -0.04, "ωB97M-V": -0.04}, "agreement": "The slab's 4 methods with dispersion agree on the sign, and span 0.01 eV. RPBE, without dispersion, has the same sign as r²SCAN+rVV10."}, {"quantity": "segregation energy to the fourth atomic layer", "definition": "As for the value before, at this site.", "eV": {"r²SCAN+rVV10": 0.0, "HSE06-D3(BJ)": 0.0, "rev-vdW-DF2": 0.0, "RPBE": 0.0, "ωB97M-V": 0.0}, "agreement": "The slab's 4 methods with dispersion span 0.00 eV."}], "states": {"about": "All of these are r²SCAN+rVV10's, unless a key names another method. An atom's number is its place in the cell, and a bonded neighbour is any atom within about 1.3 times the sum of the covalent radii, which at a saddle can be a mere contact. A slab's gap and edges are those of the whole thin slab at its k-points, surface states and underside included, so they aren't the material's own. Those points omit Γ, so they can overstate even the slab's gap, and serve only to compare states. The dipole is the whole cell's, and is positive where its positive end is on top.", "each": [{"state": "As in the top atomic layer", "formula": "In₅₄AsP₅₃H₁₂", "forms_relaxed_by_dft": 1, "bonded_neighbours_Å": {"As4": "In7 2.59, In8 2.59, In16 2.66"}, "bader_charges_e": {"As4": -0.67}, "gap_eV": {"r²SCAN+rVV10": 1.87, "HSE06-D3(BJ)": 2.27}, "band_edges_from_the_vacuum_eV": {"r²SCAN+rVV10": {"highest_filled": -5.54, "lowest_empty": -3.67}, "HSE06-D3(BJ)": {"highest_filled": -5.73, "lowest_empty": -3.46}}, "dipole_e_Å": -0.03, "positions_Å": "As4 2.08 4.11 24.43; In7 -0.03 5.41 23.66; In8 4.19 5.41 23.66; In16 2.08 2.86 22.09"}, {"state": "As in the second atomic layer", "formula": "In₅₄AsP₅₃H₁₂", "forms_relaxed_by_dft": 1, "bonded_neighbours_Å": {"As20": "In8 2.59, In22 2.62, In23 2.62, In32 2.63"}, "bader_charges_e": {"As20": -0.85}, "gap_eV": {"r²SCAN+rVV10": 1.85, "HSE06-D3(BJ)": 2.25}, "band_edges_from_the_vacuum_eV": {"r²SCAN+rVV10": {"highest_filled": -5.54, "lowest_empty": -3.69}, "HSE06-D3(BJ)": {"highest_filled": -5.73, "lowest_empty": -3.48}}, "dipole_e_Å": -0.03, "positions_Å": "In8 4.16 5.31 23.72; As20 4.16 7.27 22.02; In22 2.03 8.79 22.11; In23 6.29 8.79 22.11; In32 4.16 5.76 19.86"}, {"state": "As in the third atomic layer", "formula": "In₅₄AsP₅₃H₁₂", "forms_relaxed_by_dft": 1, "bonded_neighbours_Å": {"As28": "In40 2.61, In31 2.62, In32 2.62, In16 2.65"}, "bader_charges_e": {"As28": -0.87}, "gap_eV": {"r²SCAN+rVV10": 1.86, "HSE06-D3(BJ)": 2.26}, "band_edges_from_the_vacuum_eV": {"r²SCAN+rVV10": {"highest_filled": -5.55, "lowest_empty": -3.68}, "HSE06-D3(BJ)": {"highest_filled": -5.74, "lowest_empty": -3.48}}, "dipole_e_Å": -0.04, "positions_Å": "In16 2.08 2.82 22.17; As28 2.08 4.29 19.97; In31 -0.04 5.82 19.89; In32 4.21 5.82 19.89; In40 2.08 2.82 17.80"}, {"state": "As in the fourth atomic layer", "formula": "In₅₄AsP₅₃H₁₂", "forms_relaxed_by_dft": 1, "bonded_neighbours_Å": {"As44": "In32 2.60, In56 2.61, In47 2.61, In46 2.61"}, "bader_charges_e": {"As44": -0.86}, "gap_eV": {"r²SCAN+rVV10": 1.86, "HSE06-D3(BJ)": 2.25}, "band_edges_from_the_vacuum_eV": {"r²SCAN+rVV10": {"highest_filled": -5.54, "lowest_empty": -3.69}, "HSE06-D3(BJ)": {"highest_filled": -5.73, "lowest_empty": -3.48}}, "dipole_e_Å": -0.04, "positions_Å": "In32 4.16 5.75 19.94; As44 4.16 7.27 17.83; In46 2.03 8.78 17.85; In47 6.29 8.78 17.85; In56 4.16 5.75 15.70"}, {"state": "As in the sixth atomic layer", "formula": "In₅₄AsP₅₃H₁₂", "forms_relaxed_by_dft": 1, "bonded_neighbours_Å": {"As68": "In80 2.60, In56 2.61, In70 2.61, In71 2.61"}, "bader_charges_e": {"As68": -0.86}, "gap_eV": {"r²SCAN+rVV10": 1.86, "HSE06-D3(BJ)": 2.26}, "band_edges_from_the_vacuum_eV": {"r²SCAN+rVV10": {"highest_filled": -5.54, "lowest_empty": -3.69}, "HSE06-D3(BJ)": {"highest_filled": -5.74, "lowest_empty": -3.48}}, "dipole_e_Å": -0.04, "positions_Å": "In56 4.16 5.75 15.81; As68 4.16 7.27 13.69; In70 2.03 8.78 13.66; In71 6.29 8.78 13.66; In80 4.16 5.75 11.57"}]}, "run_times": ["r²SCAN+rVV10 relaxation in our DFT code, with the learned potential PET-MAD choosing the steps, 5 runs (120 atoms): 140 to 419 s each on 16 vCPUs (AMD EPYC, Intel Xeon).", "r²SCAN+rVV10 single point in our DFT code, with a search for lower electronic states, 5 runs (120 atoms): 288 to 584 s each on 16 vCPUs (AMD EPYC, AMD EPYC 9755, Intel Xeon, Intel Xeon 6975P-C).", "rev-vdW-DF2 single point in our DFT code, with a search for lower electronic states, 5 runs (120 atoms): 158 to 519 s each on 16 vCPUs (Intel Xeon).", "RPBE single point in our DFT code, with a search for lower electronic states, 5 runs (120 atoms): 101 to 414 s each on 16 vCPUs (AMD EPYC, AMD EPYC 9755, Intel Xeon).", "a run of our DFT code that needed more memory, 10 runs (120 atoms): 317 to 1,695 s each on 16 vCPUs (AMD EPYC, Intel Xeon).", "HSE06-D3(BJ) single point in our DFT code, with a search for lower electronic states, 5 runs (120 atoms): 32 to 36 s each on one H100.", "ωB97M-V single point in our DFT code, with a search for lower electronic states, 4 runs (120 atoms): 3,073 to 6,321 s each on 32 vCPUs (AMD EPYC, Intel Xeon).", "ωB97M-V single point in our DFT code, with a search for lower electronic states (120 atoms): 126 s on one H100."]}